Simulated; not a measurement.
{"formula": "Ba2P3", "space_group": "P2_1/c", "property": "band gap under pressure", "method": {"name": "r²SCAN+rVV10, from cells of slightly less and more volume with the shape and atoms relaxed, at 0 K", "program": "dft", "known_error": "In our tests of r²SCAN on nine mostly stiff crystals without moments, the gap's dE/d ln V was on average 1.0 eV from the measured one and its dE/dP 7 meV per GPa, though a soft crystal's error per GPa can be many times that."}, "caution": "The crystal's structure or ground state is in some doubt; see the notes after the results.", "values": {"gap_slope_with_pressure_meV_per_GPa": -49.4, "gap_slope_with_log_volume_eV": 1.91, "least_direct_gap_slope_with_log_volume_eV": 1.17, "hydrostatic_bulk_modulus_GPa": 38.8}, "structure": {"cell": {"a": 6.425, "b": 12.134, "c": 14.439, "beta": 90.89}, "sites": [["Ba", "4e", 0.0598, 0.0196, 0.2654], ["Ba", "4e", 0.2439, 0.6239, 0.5185], ["Ba", "4e", 0.2553, 0.1258, 0.487], ["Ba", "4e", 0.4373, 0.7295, 0.2736], ["P", "4e", 0.0405, 0.2425, 0.6615], ["P", "4e", 0.1237, 0.2027, 0.8088], ["P", "4e", 0.2285, 0.1373, 0.0794], ["P", "4e", 0.2639, 0.6087, 0.0891], ["P", "4e", 0.3715, 0.0561, 0.8169], ["P", "4e", 0.4568, 0.0094, 0.6727]], "relaxed_in": "r²SCAN+rVV10", "starting_structure": "a guess, made by putting other elements into another crystal's structure, and relaxing or resizing it with learned potentials"}, "ground_state": {"method": "r²SCAN+rVV10", "program": "dft", "energy_above_hull_meV_per_atom": 34, "band_gap_eV": 1.09, "magnetic_order": "none"}, "notes_on_the_results": {"notes": ["With 2% less and more volume (steps of 0.02 in ln V), and the shape and atoms relaxed, the pressure changes by +0.82 and −0.73 GPa, which is a bulk modulus of 38.8 GPa. Each 1% of volume changes a by 0.29%, b by 0.22% and c by 0.49%, and the angles too.", "The r²SCAN+rVV10 gap changes by −40 meV when squeezed and by +37 meV when stretched, so dE/d ln V is 1.91 eV and dE/dP is −49.4 meV per GPa.", "The least direct gap changes by −23 meV when squeezed and by +24 meV when stretched, so its dE/d ln V is 1.17 eV and its dE/dP is −30.2 meV per GPa.", "The remaining notes are on the crystal's structure and ground state.", "At its size, the gap in r²SCAN+rVV10 is typically 20 to 40% too narrow, by our tests, and can be under half the real one."]}, "run_times": {"this_property": ["r²SCAN+rVV10 relaxation in a fixed cell, 7 runs (40 atoms, 40 k-points): from 21 s (3 steps) to 2.3 min (5 steps) on 16 vCPUs, summing to 8.2 min.", "r²SCAN+rVV10 single point with band energies, 3 runs (40 atoms, 8 k-points, bands at 17 k-points): 19 to 32 s each on 16 vCPUs (Intel Xeon), summing to 72 s.", "Together these used 2.5 vCPU-hours."]}}